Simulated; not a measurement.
{"title": "On bare rutile TiO₂(110), one Ti atom takes 2 CF₃COO", "sort": "removal by an acid", "process": "A model of a step in thermal atomic layer etching. Materials and reagents are varied systematically, so this pair needn't be a known or workable etch.", "surface": "bare rutile TiO₂(110). The reacting atom is one of the top Ti atoms, chosen for its low coordination. It starts with 5 O as neighbours.", "notation": "Each energy is that of its equation's right side less the left, so it's negative where energy is released. What isn't in square brackets is a gas.", "series": [{"series": "On oxides, a metal atom takes 2 CF₃COO", "what_changes": "the surface", "here": "bare rutile TiO₂(110)"}, {"series": "On the (110) face of a rutile dioxide, a metal atom takes 2 CF₃COO", "what_changes": "the compound", "here": "TiO₂"}, {"series": "On bare rutile TiO₂(110), one Ti atom takes 2 of an anionic ligand", "what_changes": "the ligand", "here": "CF₃COO"}, {"series": "On bare rutile TiO₂(110), one Ti atom takes one CF₃COO after another", "what_changes": "their number", "here": 2}], "method": {"slab": "The slab was cut from the bulk crystal, with 3 trilayers, of which the lowest is held. Its back has split water, which stands in for the crystal below. For this record DFT relaxed all but the 54 held atoms of the slab's 126 (Ti₃₆H₁₂O₇₈), in a periodic cell of 10.97 by 10.97 Å at 72° (1.15 nm²) that is 30 Å high.", "dft": "Plane-wave PAW DFT in our DFT code, with a cutoff of 570 eV (around which the plane waves fade out), the Γ point alone, Gaussian smearing of 0.02 eV and a dipole correction. Each gas is one molecule in a box, at the same cutoff. Structures were converged on r²SCAN+rVV10's own forces, to 0.03 eV/Å unless a doubt says otherwise, by our optimiser, in which a learned potential only chooses the next point. Each energy is then a single point with a search for lower electronic states, magnetic ones included. The values in HSE06-D3(BJ), rev-vdW-DF2, RPBE and ωB97M-V are such single points on r²SCAN+rVV10's structures, and not those methods' own minima or saddles. RPBE has no dispersion term, so can put a state that dispersion binds, as it does a large adsorbed molecule, far too high.", "search": "Each changed surface was searched with the potential PET-MAD-S 1.6, learned from r²SCAN without spin, with D3(BJ) added, in 432 to 528 relaxations from random starts, short hot dynamics, ligands placed anew, hops of anions and hops of protons. Only forms in which every ligand is whole and bonded to the reacting atom, and no other metal atom has moved by over 1.6 Å, were counted. Those counts include a deeper search, from new starts and with more moves of anions, for the surface with 1 CF₃COO on its Ti atom and 1 H on its O atoms and the surface with 2 CF₃COO on its Ti atom and 2 H on its O atoms. Molecules' shapes and spins were searched with the learned potential OrbMol-v2. DFT relaxed the lowest one or few of each, and its own lowest is given. A lower form may exist."}, "known_errors": ["This sort missed our check against whether acetylacetone etches oxide powders continuously, a little or not at all, which tests only an order. Over 9 cases, the energy of an atom's whole removal from one flat face in r²SCAN+rVV10 put 7 of 20 like pairs (35%) in the measured order, where the mark was 75% and chance gives 50%. So these energies alone don't tell which oxides an acid etches. No other acid was tested. Split afterwards, 4 of 6 pairs of one valence were right, but only 3 of the other 14. The likely reason is that these energies lack the entropy of the gas that is used up, and so favour a metal that takes more ligands.", "A search with twice the effort and another seed led DFT to a form of one of the changed surfaces over 0.1 eV lower in 11 of 46 repeated cases (by up to 1.33 eV). Those repeats were made without any deeper search. On halides, slabs with 1.5 to 2.1 times the atoms changed 12 cases' energies by 0.076 eV on average (2.1% of their mean size), and by at most 0.22. VASP, on the same structures and where it found the same total moments, changed 26 cases' energies by 0.035 eV on average (1.3% of their mean size), and by at most 0.18. A finer k-mesh changed 24 cases' energies by 0.007 eV on average (0.2% of their mean size), and by at most 0.08.", "With two or more ligands on the atom, one search alone can miss a far lower form. ", "Molecules and crystals passed our check of the changes between like cases, against measured or tabulated enthalpies, which include the vibrations that these energies lack. r²SCAN+rVV10's mean errors, with their shares of the enthalpies' mean size, were 0.17 eV (5%) for 19 sublimations of halides, 0.10 eV (9%) for 13 gaseous dimers and adducts, 0.31 eV (33%) for 9 gas reactions that each exchange two to four F for Cl (half of it from InF₃ alone) and 0.33 eV (35%) for 4 reactions that form gaseous acetylacetonates. In the first two groups its values mostly lie above the enthalpies. On r²SCAN+rVV10's structures the four shares were 4, 8, 50 and 52% in HSE06-D3(BJ); 11, 10, 39 and 46% in rev-vdW-DF2; 43, 42, 41 and 53% in RPBE; 4, 5, 35 and 24% in ωB97M-V.", "Energies are electronic ones, extrapolated to no smearing, with no zero-point, thermal or entropy terms and no spin–orbit coupling. They hold for this slab and coverage, and the slab's size wasn't varied for this case.", "These are differences between minima. No barrier was calculated, nor any decomposition of the ligands, and each gas is the one written molecule, though some would condense or form larger ones."], "doubts": ["Some of these results are doubtful; see the notes after them."], "values": [{"quantity": "energy to take up the last ligand from its acid", "definition": "[the surface with 1 CF₃COO on its Ti atom and 1 H on its O atoms] + CF₃COOH → [the surface with 2 CF₃COO on its Ti atom and 2 H on its O atoms]", "eV": {"r²SCAN+rVV10": -1.07, "HSE06-D3(BJ)": -0.82, "rev-vdW-DF2": -0.8, "RPBE": 0.44, "ωB97M-V": -1.01}, "agreement": "The 4 methods with dispersion agree on the sign, and span 0.27 eV, or 25% of r²SCAN+rVV10's value. RPBE, without dispersion, has the opposite sign to r²SCAN+rVV10."}], "notes": ["In the search for the surface with 2 CF₃COO on its Ti atom and 2 H on its O atoms, the learned potential met a form 1.06 eV below its own lowest, in which a ligand was no longer bonded to the reacting atom, and which DFT didn't calculate. That form was passed over, so the state may be metastable."], "states": {"about": "All of these are r²SCAN+rVV10's, unless a key names another method. An atom's number is its place in the cell, and a bonded neighbour is any atom within about 1.3 times the sum of the covalent radii. A slab's gap and edges are those of the whole thin slab at its k-points, surface states and underside included, so they aren't the material's own. The dipole is the whole cell's, and is positive where its positive end is on top. Numbers differ from state to state. Positions are those of the reacting atom, its ligands and their bonded neighbours, or of the atoms around a vacancy, with the vacuum along +z.", "each": [{"state": "the starting surface", "formula": "Ti₃₆H₁₂O₇₈", "bonded_neighbours_Å": {"Ti98": "O86 1.79, O110 1.94, O109 1.94, O119 1.94, O118 1.94"}, "bonds_that_tie_it_to_the_surface_Å": {"Ti98": [1.79, 1.94, 1.94, 1.94, 1.94]}, "bader_charges_e": {"Ti98": 2.33}, "gap_eV": {"r²SCAN+rVV10": 2.27, "HSE06-D3(BJ)": 3.43}, "band_edges_from_the_vacuum_eV": {"r²SCAN+rVV10": {"highest_filled": -7.53, "lowest_empty": -5.26}, "HSE06-D3(BJ)": {"highest_filled": -8.27, "lowest_empty": -4.84}}, "dipole_e_Å": -0.52, "positions_Å": "O86 2.40 1.74 12.84; Ti98 2.40 1.73 14.64; O109 0.49 1.84 14.97; O110 2.87 3.58 14.97; O118 1.93 -0.13 14.95; O119 4.31 1.62 14.95"}, {"state": "the surface with 1 CF₃COO on its Ti atom and 1 H on its O atoms", "formula": "Ti₃₆C₂H₁₃O₈₀F₃", "other_starts_relaxed_by_dft_lie_higher_by_eV": [0.43, 0.49], "bonded_neighbours_Å": {"Ti98": "O109 1.91, O110 1.92, O86 1.94, O118 1.97, O119 1.98, O128 2.07", "H127": "O124 0.96"}, "bonds_that_tie_it_to_the_surface_Å": {"Ti98": [1.91, 1.92, 1.94, 1.97, 1.98]}, "ligands'_bonds_to_metal_atoms_Å": ["CF₃COO: O128–Ti98 2.07, O134–Ti97 2.07"], "rise_from_its_starting_place_Å": 0.15, "bader_charges_e": {"Ti98": 2.38, "O128": -1.21, "O134": -1.22, "sum over the ligands": -0.68}, "gap_eV": {"r²SCAN+rVV10": 2.25, "HSE06-D3(BJ)": 3.41}, "dipole_e_Å": -0.5}, {"state": "the surface with 2 CF₃COO on its Ti atom and 2 H on its O atoms", "formula": "Ti₃₆C₄H₁₄O₈₂F₆", "other_starts_relaxed_by_dft_lie_higher_by_eV": [0.06, 0.12, 0.16, 0.52], "bonded_neighbours_Å": {"Ti98": "O110 1.91, O118 1.91, O119 1.99, O109 2.00, O133 2.15, O135 2.15, O86 2.43", "H134": "O125 0.97", "H142": "O122 0.97"}, "bonds_that_tie_it_to_the_surface_Å": {"Ti98": [1.91, 1.91, 1.99, 2.0, 2.43]}, "ligands'_bonds_to_metal_atoms_Å": ["CF₃COO: O127–Ti99 2.09, O133–Ti98 2.15", "CF₃COO: O135–Ti98 2.15, O141–Ti97 2.08"], "rise_from_its_starting_place_Å": 0.64, "bader_charges_e": {"Ti98": 2.36, "O127": -1.23, "O133": -1.22, "O135": -1.22, "O141": -1.23, "sum over the ligands": -1.38}, "gap_eV": {"r²SCAN+rVV10": 2.25, "HSE06-D3(BJ)": 3.4}, "band_edges_from_the_vacuum_eV": {"r²SCAN+rVV10": {"highest_filled": -7.63, "lowest_empty": -5.39}, "HSE06-D3(BJ)": {"highest_filled": -8.39, "lowest_empty": -4.99}}, "dipole_e_Å": -0.58, "positions_Å": "O86 2.40 1.74 12.85; Ti97 0.03 0.01 14.75; Ti98 2.40 1.73 15.28; Ti99 4.77 3.45 14.75; O109 0.49 1.88 14.73; O110 2.82 3.57 15.01; O118 1.97 -0.11 15.01; O119 4.31 1.58 14.73; O122 0.44 4.37 16.10; O125 4.35 -0.90 16.10; O127 4.91 3.27 16.82; C128 4.49 2.27 17.42; C129 5.17 1.91 18.77; F130 6.39 2.40 18.85; F131 4.43 2.40 19.77; F132 5.23 0.58 18.91; O133 3.55 1.51 17.08; H134 4.06 -0.41 16.88; O135 1.25 1.96 17.08; C136 0.31 1.20 17.42; C137 -0.37 1.56 18.76; F138 0.36 1.06 19.77; F139 -1.60 1.06 18.84; F140 -0.43 2.89 18.91; O141 -0.11 0.19 16.82; H142 0.73 3.87 16.88"}, {"state": "CF₃COOH", "formula": "C₂HO₂F₃", "bonded_neighbours_Å": {"H1": "O2 0.97"}, "bader_charges_e": {"H1": 0.61, "O8": -1.18}}]}, "notes_on_the_results": {"doubts": ["Binding on this face swings with the number of layers. On the bare slab, split water is bound about 0.1 eV (8%) more strongly than the mean for six and seven layers, and NH₃ within 2% of it. The slab's highest filled level lies in its lower half, about 0.3 eV inside the upper half's gap."]}, "run_times": ["r²SCAN+rVV10 relaxation in our DFT code, with the learned potential PET-MAD choosing the steps, 9 runs (126 to 142 atoms): 57 to 301 s each on 16 vCPUs (AMD EPYC, Intel Xeon).", "r²SCAN+rVV10 single point in our DFT code, with a search for lower electronic states, 9 runs (126 to 142 atoms): 87 to 280 s each on 16 vCPUs (AMD EPYC, Intel Xeon, Intel Xeon 6975P-C).", "search for low forms with the learned potential PET-MAD and D3(BJ), 6 runs (129 to 142 atoms): 1,190 to 6,318 s each on 16 vCPUs (AMD EPYC, Intel Xeon).", "search for low forms with the learned potential PET-MAD and D3(BJ) (126 atoms): 2,694 s on 32 vCPUs (AMD EPYC).", "rev-vdW-DF2 single point in our DFT code, with a search for lower electronic states, 3 runs (126 to 142 atoms): 41 to 139 s each on 16 vCPUs (AMD EPYC, Intel Xeon).", "RPBE single point in our DFT code, with a search for lower electronic states, 3 runs (126 to 142 atoms): 26 to 75 s each on 16 vCPUs (AMD EPYC, Intel Xeon Platinum 8488C).", "HSE06-D3(BJ) single point in our DFT code, with a search for lower electronic states (126 atoms): 19 s on one H200.", "ωB97M-V single point in our DFT code, with a search for lower electronic states, 2 runs (126 to 142 atoms): 35 to 39 s each on one H100.", "HSE06-D3(BJ) single point in our DFT code, with a search for lower electronic states (134 atoms): 416 s on 16 vCPUs (AMD EPYC).", "ωB97M-V single point in our DFT code, with a search for lower electronic states (134 atoms): 1,931 s on 16 vCPUs (Intel Xeon).", "HSE06-D3(BJ) single point in our DFT code, with a search for lower electronic states (142 atoms): 21 s on one H100.", "search for a molecule's low forms with the learned potential OrbMol-v2 (8 atoms): 22 s on 8 vCPUs (AMD EPYC).", "r²SCAN+rVV10 relaxation of a molecule in our DFT code, with the learned potential OrbMol-v2 choosing the steps (8 atoms): 20 s on 16 vCPUs (AMD EPYC).", "r²SCAN+rVV10 single point of a molecule in our DFT code, with a search for lower electronic states (8 atoms): 38 s on 8 vCPUs (AMD EPYC).", "rev-vdW-DF2 single point of a molecule in our DFT code, with a search for lower electronic states (8 atoms): 27 s on 8 vCPUs (AMD EPYC).", "RPBE single point of a molecule in our DFT code, with a search for lower electronic states (8 atoms): 14 s on 8 vCPUs (AMD EPYC).", "HSE06-D3(BJ) single point of a molecule in our DFT code, with a search for lower electronic states (8 atoms): 15 s on one H200.", "ωB97M-V single point of a molecule in our DFT code, with a search for lower electronic states (8 atoms): 19 s on one H200."]}